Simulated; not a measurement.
{"material": "Au(111) on YAlO₃(010) (orthorhombic perovskite structure)", "family": "metal films on oxides and halides", "design": {"metal": "Au(111)", "substrate": "YAlO3(010)"}, "interface": "Au(111) on YAlO₃(010) (orthorhombic perovskite structure)", "metal_structure": "fcc", "model": "A clean film on a clean face, at 0 K. It is strained to a common cell with at least six of its atoms to a layer, and never to a smaller one or a multiple of that, even where the two lattices match, so it usually meets the face at many different sites. The work of adhesion is the work to part them, or twice the metal's surface energy if that is less. The contact angle follows from it by the Young–Dupré equation.", "method": "r²SCAN+rVV10 with PAW at 450 eV, in the DFT code. The learned potential PET-MAD searched for the face's reconstruction and the film's placing, and DFT relaxed the lowest that it found, with the ceramic's lower half held and the film's outer layers rigid. There is no dipole correction. The ceramic's surface energy is that of the lowest reconstruction that PET-MAD found in short searches of the face's smallest cell and of larger ones, by r²SCAN+rVV10, with its own PAW datasets and a smooth cutoff centred on 540 eV. It was relaxed on the slab's top, and the underside's share was taken off, so that the value is for a slab with it on both faces. A longer search might lower it. The metal's surface energy is for the film's own strain, by r²SCAN+rVV10, with its own PAW datasets and a smooth cutoff centred on 420 eV. The crystal was strained in the plane as the film is, and its planes' spacing was relaxed. A slab of eight such planes, with one cell in the plane and so no room to reconstruct, was relaxed along its normal, and counted from that crystal. Left free, its planes had moved sideways by under 0.5 Å. With no strain that method gives 1.21 J/m², against 1.22 at 450 eV in the DFT code. Each material's crystal, the ceramic's surface energy and an insulator's band edges were calculated once beforehand, and aren't among this design's timed runs. The crystals and edges are from the DFT code.", "check_against_measurements": {"summary": "The work of adhesion was compared with published wetting, mostly read at second hand (Harding 1970, Ogino 1973, Li 1992, Gladkikh 2015, and others). Nearly all is of liquid drops, whose works were divided by 0.78, the median ratio of the liquids' measured tensions to the calculated surface energies. On 46 pairs, changes were 0.73 J/m² off, against 0.84 for predicting none, but changes of substrate alone were no better than predicting none, and Fe, Co and Ni on silica came out about 1 J/m² too low. So the least change is supported only for a change of metal. A single contact angle, fitted to all pairs, does better, at 0.60. Pairs that reacted in the laboratory were left out, though some are allowed here, such as Ti on MgO. The angle was not scored, and the height and the barrier are unchecked. Three pairs that were found later, on Y₂O₃ and BaTiO₃, were missed by 0.4 to 0.6 J/m², and leave those figures nearly as they are. Only 16 of the listed crystals were compared, so the rest are unchecked, as are films of Sb, Bi and compounds.", "properties": {"work of adhesion": {"bar": "missed, with an error in a change of 0.73 J/m² where at most 0.45 was allowed, and 73% of signs right where 80% were needed", "least_change_taken_as_resolved": "0.8 J/m²"}}, "failed": {"a work of adhesion's change between two substrates": "an error in a change of 0.68 J/m², against a bar of 0.45 and 0.60 for predicting no change"}}, "warnings": ["This face is polar, so half of its outermost plane was moved to the slab's other side. A real one may be compensated otherwise."], "caution": "Some of these results are doubtful; see the notes after them.", "work_of_adhesion_J_per_m2": null, "work_to_part_J_per_m2": null, "work_to_part_before_sides_relax_J_per_m2": null, "work_to_part_by_PET_MAD_J_per_m2": null, "given_back_as_sides_relax_J_per_m2": null, "contact_angle_degrees": null, "metal_surface_energy_J_per_m2": 1.39, "ceramic_surface_energy_mean_of_both_faces_J_per_m2": 1.95, "first_layer_above_highest_ceramic_atom_angstrom": 1.8, "first_layer_to_nearest_ceramic_atom": {"Au–Al": {"least_angstrom": 2.42, "mean_angstrom": 2.92, "film_atoms": 14, "film_atoms_near_the_least": 5, "near_means_within_angstrom": 0.35}, "Au–O": {"least_angstrom": 2.12, "mean_angstrom": 2.78, "film_atoms": 14, "film_atoms_near_the_least": 8, "near_means_within_angstrom": 0.35}, "Au–Y": {"least_angstrom": 3.93, "mean_angstrom": 4.06, "film_atoms": 14, "film_atoms_near_the_least": 14, "near_means_within_angstrom": 0.35}}, "in_the_top_angstrom_of_a_cell_of_the_bare_face": "2 O and 1 Al, for the reconstruction under the film", "area_angstrom2": 109.8, "film_principal_strains": [0.0466, 0.0292], "angle_as_laid_between_film_shortest_in_plane_bond_and_face_shortest_repeat_degrees": 30.4, "k_mesh": [5, 1, 1], "electron_barrier_with_HSE06_edges_eV": null, "ceramic_HSE06_gap_on_its_mesh_eV": 7.38, "barrier_range_over_the_middle_atoms_eV": null, "barrier_definition": "The bulk's HSE06 conduction edge, lined up on the electrostatic potential at the slab's middle atoms, less the slab's r²SCAN+rVV10 Fermi level. The range is the span of those atoms' line-ups. That span is between single sites of a thin, relaxed slab, and isn't the mean's error. In 173 test designs the innermost atoms alone moved the mean by at most about 0.25 eV.", "bulk_HSE06_and_r2SCAN_edges_seconds_on_16_CPUs": 37, "crystals": ["YAlO₃ is indexed in Pnma, with a = 5.310 Å, b = 7.362 Å, c = 5.168 Å, as DFT relaxed it. It started from the Materials Project's entry mp-3792, which PET-MAD relaxed first."], "structure_relaxed_by_PET_MAD": {"cell_angstrom": [[5.168, 0.0, 0.0], [0.0, 21.242, 0.0], [0.0, 0.0, 34.964]], "elements": ["Al", "Al", "Al", "Al", "O", "O", "O", "O", "O", "O", "O", "O", "Y", "Y", "Y", "Y", "Y", "Y", "Y", "Y", "O", "O", "O", "O", "O", "O", "O", "O", "O", "O", "O", "O", "O", "O", "O", "O", "Al", "Al", "Al", "Al", "Al", "Al", "Al", "Al", "O", "O", "O", "O", "O", "O", "O", "O", "Y", "Y", "Y", "Y", "Y", "Y", "Y", "Y", "O", "O", "O", "O", "O", "O", "O", "O", "O", "O", "O", "O", "O", "O", "O", "O", "Al", "Al", "Al", "Al", "Al", "Al", "Al", "Al", "O", "O", "O", "O", "O", "O", "O", "O", "Y", "Y", "Y", "Y", "Y", "Y", "Y", "Y", "O", "O", "O", "O", "O", "O", "O", "O", "O", "O", "O", "O", "O", "O", "O", "O", "Al", "Al", "Al", "Al", "Al", "Al", "Al", "Al", "O", "O", "O", "O", "O", "O", "O", "O", "Y", "Y", "Y", "Y", "Y", "Y", "Y", "Y", "O", "O", "O", "O", "O", "O", "O", "O", "O", "O", "O", "O", "O", "O", "O", "O", "Al", "Al", "Al", "Al", "Au", "Au", "Au", "Au", "Au", "Au", "Au", "Au", "Au", "Au", "Au", "Au", "Au", "Au", "Au", "Au", "Au", "Au", "Au", "Au", "Au", "Au", "Au", "Au", "Au", "Au", "Au", "Au", "Au", "Au", "Au", "Au", "Au", "Au", "Au", "Au", "Au", "Au", "Au", "Au", "Au", "Au", "Au", "Au", "Au", "Au", "Au", "Au", "Au", "Au", "Au", "Au", "Au", "Au", "Au", "Au"], "positions_angstrom": [[2.861, 2.301, 5.73], [2.861, 7.611, 5.73], [2.861, 12.922, 5.73], [2.861, 18.232, 5.73], [2.611, 0.68, 5.5], [2.611, 5.991, 5.5], [2.611, 11.301, 5.5], [2.611, 16.612, 5.5], [4.262, 3.211, 5.828], [4.262, 8.521, 5.828], [4.262, 13.832, 5.828], [4.262, 19.142, 5.828], [2.614, 5.021, 7.372], [2.614, 10.331, 7.372], [2.614, 15.642, 7.372], [2.614, 20.952, 7.372], [0.01, 2.385, 7.584], [0.01, 7.695, 7.584], [0.01, 13.006, 7.584], [0.01, 18.316, 7.584], [0.429, 0.174, 7.537], [0.429, 5.485, 7.537], [0.429, 10.795, 7.537], [0.429, 16.106, 7.537], [2.119, 2.796, 7.29], [2.119, 8.107, 7.29], [2.119, 13.417, 7.29], [2.119, 18.728, 7.29], [4.065, 3.738, 9.005], [4.065, 9.049, 9.005], [4.065, 14.359, 9.005], [4.065, 19.67, 9.005], [3.587, 1.106, 8.958], [3.587, 6.417, 8.958], [3.587, 11.727, 8.958], [3.587, 17.038, 8.958], [2.595, 2.661, 9.37], [2.595, 7.971, 9.37], [2.595, 13.282, 9.37], [2.595, 18.592, 9.37], [5.154, 21.233, 9.292], [5.154, 5.302, 9.292], [5.154, 10.612, 9.292], [5.154, 15.922, 9.292], [1.494, 4.165, 9.636], [1.494, 9.476, 9.636], [1.494, 14.786, 9.636], [1.494, 20.097, 9.636], [1.072, 1.573, 9.689], [1.072, 6.883, 9.689], [1.072, 12.194, 9.689], [1.072, 17.504, 9.689], [0.062, 2.936, 11.189], [0.062, 8.246, 11.189], [0.062, 13.556, 11.189], [0.062, 18.867, 11.189], [2.508, 0.27, 11.145], [2.508, 5.581, 11.145], [2.508, 10.891, 11.145], [2.508, 16.202, 11.145], [3.026, 2.537, 11.182], [3.026, 7.848, 11.182], [3.026, 13.158, 11.182], [3.026, 18.469, 11.182], [4.732, 5.204, 11.152], [4.732, 10.515, 11.152], [4.732, 15.825, 11.152], [4.732, 21.136, 11.152], [1.067, 1.557, 12.687], [1.067, 6.868, 12.687], [1.067, 12.178, 12.687], [1.067, 17.489, 12.687], [1.517, 4.212, 12.687], [1.517, 9.523, 12.687], [1.517, 14.833, 12.687], [1.517, 20.144, 12.687], [0.0, 0.0, 13.01], [0.0, 5.31, 13.01], [0.0, 10.621, 13.01], [0.0, 15.931, 13.01], [2.584, 2.655, 13.01], [2.584, 7.966, 13.01], [2.584, 13.276, 13.01], [2.584, 18.587, 13.01], [3.646, 1.093, 13.331], [3.648, 6.407, 13.34], [3.652, 11.72, 13.328], [3.65, 17.029, 13.32], [4.109, 3.75, 13.34], [4.105, 9.064, 13.336], [4.107, 14.376, 13.321], [4.103, 19.68, 13.329], [2.655, 5.025, 14.892], [2.652, 10.346, 14.868], [2.65, 15.67, 14.827], [2.64, 20.972, 14.878], [5.099, 2.369, 14.903], [5.099, 7.683, 14.896], [5.108, 13.0, 14.84], [5.09, 18.333, 14.882], [0.435, 0.101, 14.862], [0.453, 5.438, 14.877], [0.445, 10.744, 14.844], [0.449, 16.061, 14.823], [2.143, 2.77, 14.896], [2.141, 8.106, 14.893], [2.156, 13.4, 14.84], [2.138, 18.694, 14.873], [4.102, 3.783, 16.368], [4.096, 9.128, 16.356], [4.106, 14.419, 16.334], [4.07, 19.689, 16.367], [3.657, 1.072, 16.343], [3.656, 6.414, 16.349], [3.67, 11.752, 16.331], [3.661, 16.989, 16.333], [2.634, 2.649, 16.793], [2.629, 7.991, 16.78], [2.592, 13.295, 16.68], [2.558, 18.599, 16.752], [-0.04, 21.204, 16.727], [-0.027, 5.311, 16.743], [-0.022, 10.63, 16.677], [0.029, 15.933, 16.634], [1.499, 4.238, 17.138], [1.488, 9.583, 17.118], [1.492, 14.837, 16.978], [1.47, 20.15, 17.088], [1.031, 1.529, 17.103], [1.036, 6.891, 17.114], [1.049, 12.178, 16.993], [1.01, 17.46, 17.05], [0.142, 2.919, 18.674], [0.138, 8.338, 18.675], [0.002, 13.508, 18.45], [0.006, 18.747, 18.693], [2.414, 0.307, 18.644], [2.433, 5.714, 18.656], [2.416, 11.059, 18.629], [2.621, 16.159, 18.449], [3.165, 2.419, 18.527], [3.166, 7.837, 18.521], [3.038, 13.243, 18.458], [3.003, 18.32, 18.48], [4.562, 5.174, 18.714], [4.566, 10.647, 18.708], [4.798, 15.722, 18.73], [4.541, 20.985, 18.72], [0.981, 1.455, 20.087], [0.972, 6.932, 20.111], [0.951, 12.431, 20.051], [-0.415, 17.669, 20.598], [1.341, 4.272, 20.146], [1.347, 9.747, 20.119], [1.779, 15.769, 20.365], [1.298, 20.006, 20.154], [0.093, 0.009, 20.364], [0.093, 5.468, 20.356], [0.109, 10.945, 20.37], [0.072, 16.034, 20.487], [6.745, 10.074, 22.56], [4.109, 8.648, 22.459], [6.869, 13.089, 22.424], [4.06, 11.523, 22.444], [7.314, 16.042, 22.536], [4.412, 14.44, 22.298], [6.665, 19.589, 22.462], [4.042, 18.275, 22.534], [6.682, 22.597, 22.522], [3.99, 21.153, 22.45], [6.674, 25.438, 22.498], [4.059, 24.032, 22.481], [6.703, 28.457, 22.458], [3.987, 26.941, 22.44], [3.236, 10.23, 24.859], [5.797, 8.695, 24.826], [3.315, 13.269, 24.755], [5.852, 11.764, 24.786], [3.407, 16.349, 24.841], [5.923, 14.806, 24.745], [3.223, 19.411, 24.807], [5.959, 17.8, 24.64], [3.19, 22.445, 24.837], [5.79, 20.897, 24.809], [3.2, 25.466, 24.826], [5.783, 23.96, 24.827], [3.204, 28.446, 24.788], [5.805, 26.952, 24.79], [4.978, 10.26, 27.097], [2.394, 8.743, 27.097], [4.978, 13.294, 27.097], [2.394, 11.777, 27.097], [4.978, 16.329, 27.097], [2.394, 14.812, 27.097], [4.978, 19.364, 27.097], [2.394, 17.846, 27.097], [4.978, 22.398, 27.097], [2.394, 20.881, 27.097], [4.978, 25.433, 27.097], [2.394, 23.916, 27.097], [4.978, 28.467, 27.097], [2.394, 26.95, 27.097], [6.701, 10.26, 29.464], [4.116, 8.743, 29.464], [6.701, 13.294, 29.464], [4.116, 11.777, 29.464], [6.701, 16.329, 29.464], [4.116, 14.812, 29.464], [6.701, 19.364, 29.464], [4.116, 17.846, 29.464], [6.701, 22.398, 29.464], [4.116, 20.881, 29.464], [6.701, 25.433, 29.464], [4.116, 23.916, 29.464], [6.701, 28.467, 29.464], [4.116, 26.95, 29.464]]}, "structure_relaxed_by_DFT": {"cell_angstrom": [[5.168, 0.0, 0.0], [0.0, 21.242, 0.0], [0.0, 0.0, 34.964]], "elements": ["Al", "Al", "Al", "Al", "O", "O", "O", "O", "O", "O", "O", "O", "Y", "Y", "Y", "Y", "Y", "Y", "Y", "Y", "O", "O", "O", "O", "O", "O", "O", "O", "O", "O", "O", "O", "O", "O", "O", "O", "Al", "Al", "Al", "Al", "Al", "Al", "Al", "Al", "O", "O", "O", "O", "O", "O", "O", "O", "Y", "Y", "Y", "Y", "Y", "Y", "Y", "Y", "O", "O", "O", "O", "O", "O", "O", "O", "O", "O", "O", "O", "O", "O", "O", "O", "Al", "Al", "Al", "Al", "Al", "Al", "Al", "Al", "O", "O", "O", "O", "O", "O", "O", "O", "Y", "Y", "Y", "Y", "Y", "Y", "Y", "Y", "O", "O", "O", "O", "O", "O", "O", "O", "O", "O", "O", "O", "O", "O", "O", "O", "Al", "Al", "Al", "Al", "Al", "Al", "Al", "Al", "O", "O", "O", "O", "O", "O", "O", "O", "Y", "Y", "Y", "Y", "Y", "Y", "Y", "Y", "O", "O", "O", "O", "O", "O", "O", "O", "O", "O", "O", "O", "O", "O", "O", "O", "Al", "Al", "Al", "Al", "Au", "Au", "Au", "Au", "Au", "Au", "Au", "Au", "Au", "Au", "Au", "Au", "Au", "Au", "Au", "Au", "Au", "Au", "Au", "Au", "Au", "Au", "Au", "Au", "Au", "Au", "Au", "Au", "Au", "Au", "Au", "Au", "Au", "Au", "Au", "Au", "Au", "Au", "Au", "Au", "Au", "Au", "Au", "Au", "Au", "Au", "Au", "Au", "Au", "Au", "Au", "Au", "Au", "Au", "Au", "Au"], "positions_angstrom": [[2.861, 2.301, 5.73], [2.861, 7.611, 5.73], [2.861, 12.922, 5.73], [2.861, 18.232, 5.73], [2.611, 0.68, 5.5], [2.611, 5.991, 5.5], [2.611, 11.301, 5.5], [2.611, 16.612, 5.5], [4.262, 3.211, 5.828], [4.262, 8.521, 5.828], [4.262, 13.832, 5.828], [4.262, 19.142, 5.828], [2.614, 5.021, 7.372], [2.614, 10.331, 7.372], [2.614, 15.642, 7.372], [2.614, 20.952, 7.372], [0.01, 2.385, 7.584], [0.01, 7.695, 7.584], [0.01, 13.006, 7.584], [0.01, 18.316, 7.584], [0.429, 0.174, 7.537], [0.429, 5.485, 7.537], [0.429, 10.795, 7.537], [0.429, 16.106, 7.537], [2.119, 2.796, 7.29], [2.119, 8.107, 7.29], [2.119, 13.417, 7.29], [2.119, 18.728, 7.29], [4.065, 3.738, 9.005], [4.065, 9.049, 9.005], [4.065, 14.359, 9.005], [4.065, 19.67, 9.005], [3.587, 1.106, 8.958], [3.587, 6.417, 8.958], [3.587, 11.727, 8.958], [3.587, 17.038, 8.958], [2.595, 2.661, 9.37], [2.595, 7.971, 9.37], [2.595, 13.282, 9.37], [2.595, 18.592, 9.37], [5.154, 21.233, 9.292], [5.154, 5.302, 9.292], [5.154, 10.612, 9.292], [5.154, 15.922, 9.292], [1.494, 4.165, 9.636], [1.494, 9.476, 9.636], [1.494, 14.786, 9.636], [1.494, 20.097, 9.636], [1.072, 1.573, 9.689], [1.072, 6.883, 9.689], [1.072, 12.194, 9.689], [1.072, 17.504, 9.689], [0.062, 2.936, 11.189], [0.062, 8.246, 11.189], [0.062, 13.556, 11.189], [0.062, 18.867, 11.189], [2.508, 0.27, 11.145], [2.508, 5.581, 11.145], [2.508, 10.891, 11.145], [2.508, 16.202, 11.145], [3.026, 2.537, 11.182], [3.026, 7.848, 11.182], [3.026, 13.158, 11.182], [3.026, 18.469, 11.182], [4.732, 5.204, 11.152], [4.732, 10.515, 11.152], [4.732, 15.825, 11.152], [4.732, 21.136, 11.152], [1.067, 1.557, 12.687], [1.067, 6.868, 12.687], [1.067, 12.178, 12.687], [1.067, 17.489, 12.687], [1.517, 4.212, 12.687], [1.517, 9.523, 12.687], [1.517, 14.833, 12.687], [1.517, 20.144, 12.687], [0.0, 0.0, 13.01], [0.0, 5.31, 13.01], [0.0, 10.621, 13.01], [0.0, 15.931, 13.01], [2.584, 2.655, 13.01], [2.584, 7.966, 13.01], [2.584, 13.276, 13.01], [2.584, 18.587, 13.01], [3.649, 1.095, 13.334], [3.65, 6.408, 13.342], [3.656, 11.721, 13.331], [3.654, 17.032, 13.322], [4.106, 3.751, 13.342], [4.103, 9.066, 13.339], [4.103, 14.378, 13.323], [4.099, 19.683, 13.331], [2.651, 5.022, 14.87], [2.65, 10.346, 14.85], [2.647, 15.668, 14.808], [2.636, 20.968, 14.855], [5.102, 2.365, 14.881], [5.103, 7.681, 14.876], [5.11, 13.001, 14.826], [5.093, 18.328, 14.861], [0.433, 0.094, 14.856], [0.451, 5.432, 14.87], [0.446, 10.74, 14.841], [0.447, 16.049, 14.817], [2.145, 2.763, 14.893], [2.145, 8.102, 14.892], [2.158, 13.392, 14.841], [2.141, 18.686, 14.87], [4.105, 3.774, 16.364], [4.105, 9.12, 16.361], [4.103, 14.416, 16.337], [4.07, 19.681, 16.362], [3.653, 1.065, 16.338], [3.653, 6.408, 16.341], [3.669, 11.744, 16.332], [3.662, 16.987, 16.328], [2.634, 2.647, 16.769], [2.632, 7.989, 16.758], [2.595, 13.292, 16.67], [2.558, 18.596, 16.73], [-0.043, 21.199, 16.699], [-0.03, 5.308, 16.712], [-0.02, 10.631, 16.656], [0.024, 15.926, 16.612], [1.497, 4.236, 17.121], [1.491, 9.582, 17.11], [1.485, 14.829, 16.977], [1.462, 20.142, 17.074], [1.031, 1.523, 17.086], [1.035, 6.888, 17.097], [1.05, 12.175, 16.993], [1.014, 17.45, 17.034], [0.128, 2.916, 18.625], [0.127, 8.333, 18.625], [0.003, 13.516, 18.436], [-0.003, 18.74, 18.64], [2.412, 0.308, 18.604], [2.428, 5.713, 18.62], [2.423, 11.057, 18.602], [2.613, 16.172, 18.415], [3.154, 2.419, 18.517], [3.161, 7.829, 18.511], [3.045, 13.23, 18.454], [2.994, 18.328, 18.468], [4.558, 5.172, 18.665], [4.574, 10.638, 18.68], [4.785, 15.734, 18.705], [4.539, 20.99, 18.674], [0.971, 1.452, 20.07], [0.972, 6.922, 20.074], [0.983, 12.405, 20.03], [-0.42, 17.668, 20.569], [1.31, 4.261, 20.123], [1.333, 9.727, 20.122], [1.751, 15.779, 20.339], [1.282, 19.999, 20.111], [0.076, 0.002, 20.298], [0.069, 5.47, 20.29], [0.102, 10.94, 20.319], [0.042, 16.025, 20.454], [6.752, 10.048, 22.472], [4.091, 8.616, 22.385], [6.848, 13.103, 22.282], [4.034, 11.493, 22.361], [7.344, 16.093, 22.444], [4.353, 14.383, 22.18], [6.668, 19.579, 22.351], [4.041, 18.312, 22.46], [6.702, 22.591, 22.403], [3.986, 21.168, 22.368], [6.692, 25.419, 22.4], [4.065, 24.023, 22.398], [6.69, 28.448, 22.341], [3.967, 26.926, 22.354], [3.228, 10.234, 24.731], [5.794, 8.68, 24.696], [3.261, 13.263, 24.622], [5.832, 11.79, 24.632], [3.472, 16.34, 24.699], [5.923, 14.789, 24.579], [3.204, 19.437, 24.699], [6.023, 17.755, 24.465], [3.172, 22.444, 24.705], [5.77, 20.879, 24.662], [3.184, 25.456, 24.695], [5.79, 23.947, 24.693], [3.178, 28.438, 24.662], [5.78, 26.95, 24.642], [4.984, 10.262, 26.925], [2.4, 8.744, 26.925], [4.984, 13.296, 26.925], [2.4, 11.779, 26.925], [4.984, 16.331, 26.925], [2.4, 14.813, 26.925], [4.984, 19.365, 26.925], [2.4, 17.848, 26.925], [4.984, 22.4, 26.925], [2.4, 20.882, 26.925], [4.984, 25.434, 26.925], [2.4, 23.917, 26.925], [4.984, 28.469, 26.925], [2.4, 26.952, 26.925], [6.707, 10.262, 29.292], [4.123, 8.744, 29.292], [6.707, 13.296, 29.292], [4.123, 11.779, 29.292], [6.707, 16.331, 29.292], [4.123, 14.813, 29.292], [6.707, 19.365, 29.292], [4.123, 17.848, 29.292], [6.707, 22.4, 29.292], [4.123, 20.882, 29.292], [6.707, 25.434, 29.292], [4.123, 23.917, 29.292], [6.707, 28.469, 29.292], [4.123, 26.952, 29.292]]}, "notes_on_the_results": {"warnings": ["The film wasn't laid on the reconstruction whose surface energy is given, but on a costlier one. On the lower one its height, its structure and any barrier could differ a good deal.", "To fit the cell, the film's area is enlarged by over 5%. The metal's surface energy is that strained film's. The comparison with measurements used unstrained ones, so it doesn't test this one."], "why_null": "Values of work_of_adhesion_J_per_m2, work_to_part_J_per_m2, work_to_part_before_sides_relax_J_per_m2, work_to_part_by_PET_MAD_J_per_m2, given_back_as_sides_relax_J_per_m2, contact_angle_degrees, electron_barrier_with_HSE06_edges_eV and barrier_range_over_the_middle_atoms_eV that aren't known to be sound are left out."}, "run_times": ["search of a film's placings with PET-MAD (216 atoms): 246 s on 16 vCPUs (AMD EPYC).", "r²SCAN+rVV10 relaxation of a slab, 5 runs (56 to 216 atoms): 112 to 1,160 s each on 16 vCPUs (AMD EPYC, Intel Xeon).", "r²SCAN+rVV10 levels of a slab (216 atoms): 156 s on 16 vCPUs (AMD EPYC).", "r²SCAN+rVV10 relaxation of a metal's crystal and slab, 4 runs (8 atoms): 27 to 123 s each on 16 vCPUs (Intel Xeon)."]}